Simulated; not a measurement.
{"formula": "Rb2ScIO6", "space_group": "R-3m", "property": "spin–orbit splittings at the band edges", "method": {"name": "r²SCAN with spin–orbit coupling", "program": "dft", "known_error": "In our tests on 11 semiconductors with no atom heavier than tellurium, r²SCAN's split-off energies were typically 5% under the measured ones (in Carrier and Wei, arXiv:cond-mat/0403409), while its gaps are usually too narrow, and its spin splittings have had only one test against measurement (Sakano et al., arXiv:1205.3005)."}, "notes": ["The bands, and so the gap, were made self-consistent with spin–orbit coupling, with no atom moved.", "The crystal has an inversion, which with time reversal keeps every level twofold, so no band's spins are split.", "The remaining notes are on the crystal's structure and ground state.", "The gap in r²SCAN is typically 20 to 30% too narrow, by our tests."], "structure": {"cell": {"a": 5.962, "c": 28.749}, "sites": [["Rb", "6c", 0, 0, 0.1312], ["Rb", "6c", 0, 0, 0.2761], ["Sc", "6c", 0, 0, 0.4019], ["I", "3a", 0, 0, 0], ["I", "3b", 0, 0, 0.5], ["O", "18h", 0.1419, 0.8581, 0.4589], ["O", "18h", 0.1514, 0.8486, 0.0371]], "relaxed_in": "r²SCAN", "starting_structure": "a calculated one from the Alexandria database"}, "values": {"r²SCAN_gap_without_the_coupling_eV": 2.51, "r²SCAN_gap_with_the_coupling_eV": 2.52, "valence_top_at": "Γ", "conduction_bottom_at": "Γ", "valence_spin_splitting_meV": 0, "valence_spin_splitting_coefficient_α_eV_Å": 0, "conduction_spin_splitting_meV": 0, "conduction_spin_splitting_coefficient_α_eV_Å": 0}, "ground_state": {"method": "r²SCAN", "program": "dft", "energy_above_hull_meV_per_atom": 15, "magnetic_order": "none"}, "notes_on_the_results": {"notes": ["Without the coupling, neither edge is a threefold level that lies clear of the other bands, so no split-off energy is given."]}, "run_times": {"this_property": ["r²SCAN+SOC single point with band energies (20 atoms, 32 k-points, with a search for the band edges over many further k-points): 15 s on 16 vCPUs (Intel Xeon)."]}}